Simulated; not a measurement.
{"formula": "Cs3CoO4", "space_group": "Pnma", "property": "orbital make-up of the electronic states", "method": {"name": "r²SCAN+U (U = 2.3 eV on Co), with Löwdin's projections of the states", "program": "our DFT code", "known_error": "In our tests on eleven compounds of Cr to Ni, VASP's U, which acts on other orbitals than our DFT code's, gave the d states 1 to 9 points more of the valence edge, in one made the lowest empty state another band's, and moved the d states' centre up by up to 0.4 eV and the anion's p down by up to 0.6 in the five where those were compared, while another choice of orbitals often changes a share by 10 to 60% of itself."}, "notes": ["Our DFT code projects the states on free atoms' orbitals, made orthogonal by Löwdin's method, and our own script averages over energy, so counts and shares are approximate.", "A shell's centre is the mean energy of the middle 80% of its filled states, over all its element's atoms, and its marks are the means around their 10% and 90% points. Its count includes its share of the bonds, so a formally empty shell has one too.", "What a shell has below the lowest energy that is counted, as in the 2s bands of N, O and F, is left out, so its count can be short.", "Energies are from the valence-band top, and states are counted down to −12 eV, or −17 for Cs 5p. A shell may have gaps between its marks, so its centre is a mean and needn't be a level. Weight in a distant band can pull a mark far out, and the centre too.", "The U lowers the filled states of the shell that it acts on and raises the empty ones, so these figures depend on its size.", "The shares of the highest filled and the lowest empty state are means over any states that are degenerate with them. Those within 0.3 eV can differ, since a flatter band nearby can outweigh that state.", "The rest of the states lies in shells that aren't named, such as most elements' outer s, or in no orbital, as between the atoms. Most metals' empty p shells aren't projected on, so their neighbours' counts and shares take in part of that weight.", "The empty d shell of Cs isn't projected on, so the other atoms' shares take in part of that weight.", "These states are calculated without spin–orbit coupling, which would split Cs 5p.", "The remaining notes are on the crystal's structure and ground state.", "In our tests on oxides, the gap in r²SCAN with a U missed measured ones by 0.5 eV on average, and was about as often too wide as too narrow.", "r²SCAN+U can choose the wrong magnetic order, or give one to a crystal that really has none."], "caution": "The crystal's structure or ground state is in some doubt; see the notes after the results.", "values": {"filled_shells": {"Cs 5p": {"electrons_per_atom": 5.9, "centre_eV": -7.59, "lower_mark_eV": -8.4, "upper_mark_eV": -6.8}, "Co 3d": {"electrons_per_atom": 6.7, "centre_eV": -4.88, "lower_mark_eV": -6.6, "upper_mark_eV": -1.6}, "O 2p": {"electrons_per_atom": 5.0, "centre_eV": -1.91, "lower_mark_eV": -4.4, "upper_mark_eV": -0.4}}, "shares_within_0.3_eV_of_the_valence_band_top_percent": {"O 2p": 79, "Co 3d": 17, "the rest": 4}, "shares_within_0.3_eV_of_the_conduction_band_bottom_percent": {"O 2p": 66, "Co 3d": 28, "the rest": 5}, "shares_of_the_highest_filled_state_percent": {"O 2p": 78, "Co 3d": 18, "the rest": 3}, "shares_of_the_lowest_empty_state_percent": {"O 2p": 65, "Co 3d": 29, "the rest": 6}, "other_spins_edge_below_the_valence_band_top_eV": 0.19, "other_spins_edge_above_the_conduction_band_bottom_eV": 0.44, "top_and_bottom_have_opposite_spins": false}, "structure": {"cell": {"a": 8.242, "b": 10.219, "c": 8.441}, "sites": [["Cs", "4c", 0.1861, 0.25, 0.0675], ["Cs", "8d", 0.0239, 0.5373, 0.2791], ["Co", "4c", 0.2308, 0.25, 0.5092], ["O", "4c", 0.0428, 0.25, 0.4156], ["O", "4c", 0.2402, 0.25, 0.7159], ["O", "8d", 0.189, 0.5987, 0.9604]], "relaxed_in": "r²SCAN+U (U = 2.3 eV on Co)", "starting_structure": "a calculated one from the Alexandria database"}, "ground_state": {"method": "r²SCAN+U", "program": "our DFT code", "energy_above_hull_meV_per_atom": 37, "magnetic_order": "ferromagnetic", "kind_of_order_is_decided_in_this_method": false}, "notes_on_the_results": {"notes": ["The highest energy at which Cs 5p holds most of the states is −6.87 eV, and the next band begins 0.30 eV above that.", "The remaining notes are on the crystal's structure and ground state.", "The magnetic order is undecided, since the lowest states are too close to rank with confidence.", "The electrons with a U may settle in several states, and this is the lowest that a search found in this cell."]}, "run_times": {"this_property": ["Our DFT code, r²SCAN+U single point with density of states (32 atoms, 3×3×3 k-mesh, 294-point k-mesh for the density of states, spin-polarised): 86 s on 16 vCPUs (AMD EPYC)."]}}